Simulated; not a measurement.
{"material": "monolayer WS₂ on Mg(10-10)", "family": "contacts to monolayer semiconductors", "design": {"channel": "WS2", "contact": "Mg", "face": "(10-10)"}, "system": "monolayer WS₂ on Mg(10-10)", "channel": "WS₂", "contact": "Mg", "contact_structure": "hcp", "contact_face": "(10-10)", "method": "One unstrained sheet on a slab of the contact, relaxed in r²SCAN+rVV10 by our DFT code, with 0.1 eV of Gaussian smearing, from a structure that the learned potential PET-MAD had chosen and relaxed. The Fermi level and the electrostatic potential are from r²SCAN+rVV10 single points in our DFT code. The work of separation is from r²SCAN+rVV10 single points on the whole and its two parts, in our DFT code. The free sheet's HSE06 band edges, from our DFT code, with corrections for spin–orbit coupling and the k-mesh from r²SCAN+rVV10 in VASP 6.6.1 (our patched build), are placed by the electrostatic potential at the sheet's innermost atoms. The values are the cells' weighted mean. The sheet can shift the work function even of this contact's underside, so that is taken from a single point on each bare slab, with the contact's atoms left in place, in r²SCAN+rVV10 in our DFT code. The change in the vacuum level is counted from that bare underside too, so it includes any change that the sheet makes by moving the contact's top atoms.", "check_against_measurements": {"summary": "Against published spectra of 18 monolayers on clean conductors (such as those of Bruix et al.), hole barriers were 0.20 eV off (root mean square, and 0.64 at worst), and the change from one channel to another 0.13 eV off, while three monolayer transistors' electron barriers (Xing et al. and Liu et al.) were 0.16 to 0.63 eV under the calculated ones. The change from one contact to another is much less sure: in those spectra it was 0.23 eV off, no better than predicting no change (0.20), and in devices, mostly of thicker flakes that were calculated as one sheet, it was 0.34 eV off against 0.42, a gain that rests on one laboratory's series, with only 5 of 14 large calculated changes measured at half their size or more. One more measured contact gave no result, as its relaxation didn't settle. A later comparison, with one spectrum each of MoSSe, WSSe, PtTe₂, phosphorene, arsenene and PbI₂ (such as that of Sakano et al.), was worse: their hole barriers were 0.38 eV off (0.73 for phosphorene), and a change of channel 0.41 eV, against 0.73 for predicting none. Beyond those, only the dichalcogenides of Mo and W, PtSe₂, InSe and GaSe were compared. The other properties, the metallic compounds and most of the other contacts weren't.", "properties": {"electron barrier": {"bar": "missed, with an error of 0.23 eV in a change of contact in spectra, against 0.20 for predicting no change, though it met the bar in devices and, over all the spectra, for a change of channel", "least_change_taken_as_resolved": "0.45 eV"}, "hole barrier": {"bar": "missed, with an error of 0.23 eV in a change of contact in spectra, against 0.20 for predicting no change, though it met the bar in devices and, over all the spectra, for a change of channel", "least_change_taken_as_resolved": "0.45 eV"}}, "failed": {"a barrier's change between two contacts, against spectra": "an error in a change of 0.23 eV, against a bar of 0.40 and 0.20 for predicting no change, though it beat that against devices"}}, "limits": "This is an ideal, clean and static contact to an undoped sheet, unlike a metal that is evaporated straight onto one. The free sheet's edges are moved rigidly, which leaves out the contact's screening of the gap and the mixing of their states. Barriers read from transistors can be far lower. Only pure Fe, Co and Ni have spin, and no charge density wave is looked for, though a contact's free top layer can relax into one. A thin slab's work function and the change in its vacuum level swing with its thickness, and the sheet can settle differently on each slab. Here the two slabs' changes are 0.02 eV apart (0.6% of the work function).", "definitions": "The electron barrier is the sheet's conduction edge less the Fermi level, and the hole barrier the Fermi level less its valence edge. The spacing is between the two facing planes of atoms. The work of separation parts the two without letting either relax.", "free_sheet": {"structure": "2H", "lattice_A": [3.17, 3.17], "ionisation_energy_eV": 5.89, "electron_affinity_eV": 3.823}, "values": {"electron_barrier_eV": 0.394, "hole_barrier_eV": 1.672, "work_function_of_slab_underside_eV": 3.655, "vacuum_level_change_on_adding_sheet_eV": 0.623, "rigid_work_of_separation_J_per_m2": 0.487, "spacing_between_outer_planes_A": 2.55}, "cells": [{"contact_thickness": "8 planes", "contact_strains": [0.0297, -0.0307], "area_A2": 130.5, "weight": 0.5, "values": {"electron_barrier_eV": 0.41, "hole_barrier_eV": 1.657, "work_function_of_slab_underside_eV": 3.659, "vacuum_level_change_on_adding_sheet_eV": 0.633, "rigid_work_of_separation_J_per_m2": 0.471, "spacing_between_outer_planes_A": 2.566}, "largest_force_eV_per_A": 0.016, "structure_from_learned_potential": {"cell_A": [[-1.585, 8.235, 0.0], [-15.848, 0.0, 0.0], [0.0, 0.0, 28.714]], "symbols": ["W", "S", "S", "W", "S", "S", "W", "S", "S", "W", "S", "S", "W", "S", "S", "W", "S", "S", "W", "S", "S", "W", "S", "S", "W", "S", "S", "W", "S", "S", "W", "S", "S", "W", "S", "S", "W", "S", "S", "W", "S", "S", "W", "S", "S", "Mg", "Mg", "Mg", "Mg", "Mg", "Mg", "Mg", "Mg", "Mg", "Mg", "Mg", "Mg", "Mg", "Mg", "Mg", "Mg", "Mg", "Mg", "Mg", "Mg", "Mg", "Mg", "Mg", "Mg", "Mg", "Mg", "Mg", "Mg", "Mg", "Mg", "Mg", "Mg", "Mg", "Mg", "Mg", "Mg", "Mg", "Mg", "Mg", "Mg", "Mg", "Mg", "Mg", "Mg", "Mg", "Mg", "Mg", "Mg", "Mg", "Mg", "Mg", "Mg", "Mg", "Mg", "Mg", "Mg", "Mg", "Mg", "Mg", "Mg", "Mg", "Mg", "Mg", "Mg"], "positions_A": [[-23.776, 5.686, 20.144], [-23.763, 7.522, 21.704], [-23.755, 7.514, 18.565], [-25.351, 8.436, 20.144], [-25.347, 10.264, 21.71], [-25.349, 10.262, 18.568], [-26.926, 11.185, 20.141], [-26.935, 13.01, 21.714], [-26.929, 13.004, 18.566], [-20.598, 5.712, 20.141], [-20.599, 7.535, 21.713], [-20.599, 7.528, 18.565], [-22.174, 8.444, 20.134], [-22.183, 10.273, 21.708], [-22.182, 10.28, 18.566], [-23.766, 11.179, 20.139], [-23.767, 13.015, 21.706], [-23.756, 13.02, 18.568], [-17.432, 5.701, 20.118], [-17.428, 7.528, 21.694], [-17.434, 7.547, 18.572], [-19.026, 8.445, 20.136], [-19.01, 10.282, 21.697], [-19.029, 10.276, 18.576], [-20.609, 11.197, 20.142], [-20.595, 13.029, 21.703], [-20.621, 13.014, 18.563], [-14.261, 5.696, 20.132], [-14.255, 7.525, 21.696], [-14.268, 7.518, 18.56], [-15.841, 8.451, 20.128], [-15.848, 10.274, 21.697], [-15.84, 10.27, 18.558], [-17.422, 11.194, 20.116], [-17.433, 13.02, 21.689], [-17.427, 13.033, 18.551], [-11.072, 5.687, 20.13], [-11.087, 7.518, 21.701], [-11.073, 7.514, 18.558], [-12.664, 8.426, 20.122], [-12.67, 10.256, 21.697], [-12.657, 10.265, 18.575], [-14.26, 11.172, 20.131], [-14.255, 13.008, 21.698], [-14.252, 13.004, 18.579], [-0.01, -0.047, 16.052], [-2.338, 2.05, 16.074], [-4.737, 4.104, 16.24], [-7.95, 0.018, 16.358], [-7.129, 6.17, 16.21], [-10.347, 2.071, 16.069], [-12.669, 4.163, 16.057], [-15.055, 6.175, 16.248], [-1.987, 5.138, 15.179], [-4.394, 7.208, 15.258], [-5.169, 1.043, 15.202], [-9.872, 5.15, 15.26], [-7.529, 3.073, 15.196], [-12.267, 7.213, 15.183], [-13.088, 1.019, 15.185], [-15.433, 3.092, 15.197], [-16.244, 7.205, 13.415], [-1.189, 1.029, 13.415], [-3.566, 3.088, 13.415], [-8.32, 7.205, 13.415], [-5.943, 5.147, 13.415], [-9.112, 1.029, 13.415], [-11.49, 3.088, 13.415], [-13.867, 5.147, 13.415], [-0.792, 4.117, 12.457], [-3.17, 6.176, 12.457], [-3.962, 0.0, 12.457], [-8.716, 4.117, 12.457], [-6.339, 2.059, 12.457], [-11.093, 6.176, 12.457], [-11.886, 0.0, 12.457], [-14.263, 2.059, 12.457], [-15.055, 6.176, 10.616], [0.0, 0.0, 10.616], [-2.377, 2.059, 10.616], [-7.132, 6.176, 10.616], [-4.754, 4.117, 10.616], [-7.924, 0.0, 10.616], [-10.301, 2.059, 10.616], [-12.678, 4.117, 10.616], [-15.452, 3.088, 9.715], [-1.981, 5.147, 9.715], [-4.358, 7.205, 9.715], [-7.528, 3.088, 9.715], [-5.15, 1.029, 9.715], [-9.905, 5.147, 9.715], [-12.282, 7.205, 9.715], [-13.074, 1.029, 9.715], [-13.867, 5.147, 7.811], [-16.244, 7.205, 7.811], [-1.189, 1.029, 7.811], [-5.943, 5.147, 7.811], [-3.566, 3.088, 7.811], [-8.32, 7.205, 7.811], [-9.112, 1.029, 7.811], [-11.49, 3.088, 7.811], [-14.263, 2.059, 7.0], [-0.792, 4.117, 7.0], [-3.17, 6.176, 7.0], [-6.339, 2.059, 7.0], [-3.962, 0.0, 7.0], [-8.716, 4.117, 7.0], [-11.093, 6.176, 7.0], [-11.886, 0.0, 7.0]]}, "structure_after_dft": {"cell_A": [[-1.585, 8.235, 0.0], [-15.848, 0.0, 0.0], [0.0, 0.0, 28.714]], "symbols": ["W", "S", "S", "W", "S", "S", "W", "S", "S", "W", "S", "S", "W", "S", "S", "W", "S", "S", "W", "S", "S", "W", "S", "S", "W", "S", "S", "W", "S", "S", "W", "S", "S", "W", "S", "S", "W", "S", "S", "W", "S", "S", "W", "S", "S", "Mg", "Mg", "Mg", "Mg", "Mg", "Mg", "Mg", "Mg", "Mg", "Mg", "Mg", "Mg", "Mg", "Mg", "Mg", "Mg", "Mg", "Mg", "Mg", "Mg", "Mg", "Mg", "Mg", "Mg", "Mg", "Mg", "Mg", "Mg", "Mg", "Mg", "Mg", "Mg", "Mg", "Mg", "Mg", "Mg", "Mg", "Mg", "Mg", "Mg", "Mg", "Mg", "Mg", "Mg", "Mg", "Mg", "Mg", "Mg", "Mg", "Mg", "Mg", "Mg", "Mg", "Mg", "Mg", "Mg", "Mg", "Mg", "Mg", "Mg", "Mg", "Mg", "Mg", "Mg"], "positions_A": [[-23.769, 5.688, 20.236], [-23.766, 7.521, 21.796], [-23.757, 7.515, 18.647], [-25.347, 8.439, 20.23], [-25.35, 10.263, 21.802], [-25.345, 10.267, 18.65], [-26.922, 11.185, 20.23], [-26.938, 13.012, 21.799], [-26.929, 13.01, 18.649], [-20.594, 5.703, 20.237], [-20.596, 7.53, 21.804], [-20.601, 7.524, 18.652], [-22.177, 8.44, 20.236], [-22.181, 10.27, 21.804], [-22.183, 10.273, 18.654], [-23.765, 11.177, 20.237], [-23.765, 13.013, 21.798], [-23.756, 13.014, 18.651], [-17.43, 5.692, 20.21], [-17.421, 7.524, 21.774], [-17.434, 7.54, 18.643], [-19.022, 8.44, 20.229], [-19.004, 10.278, 21.781], [-19.035, 10.271, 18.647], [-20.607, 11.193, 20.235], [-20.59, 13.023, 21.795], [-20.621, 13.009, 18.64], [-14.259, 5.694, 20.213], [-14.256, 7.521, 21.778], [-14.266, 7.514, 18.624], [-15.836, 8.445, 20.213], [-15.847, 10.272, 21.779], [-15.843, 10.268, 18.63], [-17.423, 11.192, 20.206], [-17.427, 13.017, 21.774], [-17.426, 13.029, 18.623], [-11.076, 5.692, 20.22], [-11.088, 7.521, 21.786], [-11.07, 7.52, 18.634], [-12.666, 8.423, 20.21], [-12.672, 10.255, 21.775], [-12.651, 10.263, 18.644], [-14.259, 11.171, 20.214], [-14.258, 13.006, 21.774], [-14.25, 13.002, 18.642], [-0.007, -0.06, 16.036], [-2.328, 2.057, 16.052], [-4.743, 4.12, 16.108], [-7.948, -0.006, 16.112], [-7.132, 6.184, 16.101], [-10.352, 2.053, 16.051], [-12.669, 4.175, 16.035], [-15.057, 6.177, 16.113], [-1.981, 5.131, 15.136], [-4.38, 7.208, 15.195], [-5.15, 1.052, 15.167], [-9.882, 5.144, 15.192], [-7.535, 3.07, 15.168], [-12.287, 7.216, 15.137], [-13.099, 1.027, 15.145], [-15.429, 3.092, 15.143], [-16.244, 7.205, 13.303], [-1.189, 1.029, 13.303], [-3.566, 3.088, 13.303], [-8.32, 7.205, 13.303], [-5.943, 5.147, 13.303], [-9.112, 1.029, 13.303], [-11.49, 3.088, 13.303], [-13.867, 5.147, 13.303], [-0.792, 4.117, 12.411], [-3.17, 6.176, 12.411], [-3.962, 0.0, 12.411], [-8.716, 4.117, 12.411], [-6.339, 2.059, 12.411], [-11.093, 6.176, 12.411], [-11.886, 0.0, 12.411], [-14.263, 2.059, 12.411], [-15.055, 6.176, 10.543], [0.0, 0.0, 10.543], [-2.377, 2.059, 10.543], [-7.132, 6.176, 10.543], [-4.754, 4.117, 10.543], [-7.924, 0.0, 10.543], [-10.301, 2.059, 10.543], [-12.678, 4.117, 10.543], [-15.452, 3.088, 9.699], [-1.981, 5.147, 9.699], [-4.358, 7.205, 9.699], [-7.528, 3.088, 9.699], [-5.15, 1.029, 9.699], [-9.905, 5.147, 9.699], [-12.282, 7.205, 9.699], [-13.074, 1.029, 9.699], [-13.867, 5.147, 7.754], [-16.244, 7.205, 7.754], [-1.189, 1.029, 7.754], [-5.943, 5.147, 7.754], [-3.566, 3.088, 7.754], [-8.32, 7.205, 7.754], [-9.112, 1.029, 7.754], [-11.49, 3.088, 7.754], [-14.263, 2.059, 6.962], [-0.792, 4.117, 6.962], [-3.17, 6.176, 6.962], [-6.339, 2.059, 6.962], [-3.962, 0.0, 6.962], [-8.716, 4.117, 6.962], [-11.093, 6.176, 6.962], [-11.886, 0.0, 6.962]]}}, {"contact_thickness": "10 planes", "contact_strains": [0.0297, -0.0307], "area_A2": 130.5, "weight": 0.5, "values": {"electron_barrier_eV": 0.379, "hole_barrier_eV": 1.687, "work_function_of_slab_underside_eV": 3.65, "vacuum_level_change_on_adding_sheet_eV": 0.613, "rigid_work_of_separation_J_per_m2": 0.502, "spacing_between_outer_planes_A": 2.535}, "largest_force_eV_per_A": 0.011, "structure_from_learned_potential": {"cell_A": [[-1.585, 8.235, 0.0], [-15.848, 0.0, 0.0], [0.0, 0.0, 31.48]], "symbols": ["W", "S", "S", "W", "S", "S", "W", "S", "S", "W", "S", "S", "W", "S", "S", "W", "S", "S", "W", "S", "S", "W", "S", "S", "W", "S", "S", "W", "S", "S", "W", "S", "S", "W", "S", "S", "W", "S", "S", "W", "S", "S", "W", "S", "S", "Mg", "Mg", "Mg", "Mg", "Mg", "Mg", "Mg", "Mg", "Mg", "Mg", "Mg", "Mg", "Mg", "Mg", "Mg", "Mg", "Mg", "Mg", "Mg", "Mg", "Mg", "Mg", "Mg", "Mg", "Mg", "Mg", "Mg", "Mg", "Mg", "Mg", "Mg", "Mg", "Mg", "Mg", "Mg", "Mg", "Mg", "Mg", "Mg", "Mg", "Mg", "Mg", "Mg", "Mg", "Mg", "Mg", "Mg", "Mg", "Mg", "Mg", "Mg", "Mg", "Mg", "Mg", "Mg", "Mg", "Mg", "Mg", "Mg", "Mg", "Mg", "Mg", "Mg", "Mg", "Mg", "Mg", "Mg", "Mg", "Mg", "Mg", "Mg", "Mg", "Mg", "Mg", "Mg", "Mg", "Mg", "Mg", "Mg", "Mg"], "positions_A": [[-23.776, 5.706, 22.908], [-23.764, 7.541, 24.469], [-23.756, 7.534, 21.329], [-25.351, 8.456, 22.909], [-25.348, 10.284, 24.475], [-25.35, 10.282, 21.332], [-26.926, 11.204, 22.906], [-26.935, 13.03, 24.479], [-26.93, 13.023, 21.33], [-20.598, 5.732, 22.908], [-20.602, 7.555, 24.48], [-20.598, 7.548, 21.332], [-22.175, 8.463, 22.899], [-22.185, 10.292, 24.474], [-22.181, 10.301, 21.331], [-23.766, 11.199, 22.903], [-23.769, 13.034, 24.471], [-23.756, 13.041, 21.333], [-17.432, 5.72, 22.888], [-17.429, 7.548, 24.465], [-17.434, 7.566, 21.343], [-19.026, 8.465, 22.906], [-19.012, 10.302, 24.467], [-19.029, 10.295, 21.346], [-20.61, 11.217, 22.91], [-20.597, 13.048, 24.471], [-20.62, 13.034, 21.331], [-14.261, 5.715, 22.902], [-14.254, 7.544, 24.466], [-14.269, 7.537, 21.33], [-15.841, 8.47, 22.9], [-15.847, 10.294, 24.468], [-15.841, 10.289, 21.329], [-17.422, 11.213, 22.887], [-17.433, 13.04, 24.46], [-17.428, 13.052, 21.322], [-11.071, 5.706, 22.895], [-11.086, 7.537, 24.466], [-11.074, 7.534, 21.323], [-12.664, 8.445, 22.89], [-12.669, 10.276, 24.464], [-12.659, 10.284, 21.343], [-14.261, 11.191, 22.901], [-14.254, 13.028, 24.465], [-14.254, 13.022, 21.347], [-0.007, -0.04, 18.825], [-2.331, 2.059, 18.846], [-4.737, 4.1, 19.006], [-7.944, 0.018, 19.114], [-7.127, 6.166, 18.984], [-10.348, 2.068, 18.841], [-12.67, 4.164, 18.831], [-15.055, 6.182, 19.015], [-1.989, 5.142, 17.939], [-4.389, 7.209, 18.016], [-5.161, 1.04, 17.958], [-9.872, 5.15, 18.013], [-7.529, 3.07, 17.956], [-12.268, 7.214, 17.943], [-13.089, 1.022, 17.943], [-15.433, 3.099, 17.95], [-16.244, 7.205, 16.189], [-1.189, 1.029, 16.189], [-3.566, 3.088, 16.189], [-8.32, 7.205, 16.189], [-5.943, 5.147, 16.189], [-9.112, 1.029, 16.189], [-11.49, 3.088, 16.189], [-13.867, 5.147, 16.189], [-0.792, 4.117, 15.208], [-3.17, 6.176, 15.208], [-3.962, 0.0, 15.208], [-8.716, 4.117, 15.208], [-6.339, 2.059, 15.208], [-11.093, 6.176, 15.208], [-11.886, 0.0, 15.208], [-14.263, 2.059, 15.208], [-15.055, 6.176, 13.393], [0.0, 0.0, 13.393], [-2.377, 2.059, 13.393], [-7.132, 6.176, 13.393], [-4.754, 4.117, 13.393], [-7.924, 0.0, 13.393], [-10.301, 2.059, 13.393], [-12.678, 4.117, 13.393], [-15.452, 3.088, 12.458], [-1.981, 5.147, 12.458], [-4.358, 7.205, 12.458], [-7.528, 3.088, 12.458], [-5.15, 1.029, 12.458], [-9.905, 5.147, 12.458], [-12.282, 7.205, 12.458], [-13.074, 1.029, 12.458], [-13.867, 5.147, 10.61], [-16.244, 7.205, 10.61], [-1.189, 1.029, 10.61], [-5.943, 5.147, 10.61], [-3.566, 3.088, 10.61], [-8.32, 7.205, 10.61], [-9.112, 1.029, 10.61], [-11.49, 3.088, 10.61], [-14.263, 2.059, 9.715], [-0.792, 4.117, 9.715], [-3.17, 6.176, 9.715], [-6.339, 2.059, 9.715], [-3.962, 0.0, 9.715], [-8.716, 4.117, 9.715], [-11.093, 6.176, 9.715], [-11.886, 0.0, 9.715], [-12.678, 4.117, 7.808], [-15.055, 6.176, 7.808], [0.0, 0.0, 7.808], [-4.754, 4.117, 7.808], [-2.377, 2.059, 7.808], [-7.132, 6.176, 7.808], [-7.924, 0.0, 7.808], [-10.301, 2.059, 7.808], [-13.074, 1.029, 7.0], [-15.452, 3.088, 7.0], [-1.981, 5.147, 7.0], [-5.15, 1.029, 7.0], [-4.358, 7.205, 7.0], [-7.528, 3.088, 7.0], [-9.905, 5.147, 7.0], [-12.282, 7.205, 7.0]]}, "structure_after_dft": {"cell_A": [[-1.585, 8.235, 0.0], [-15.848, 0.0, 0.0], [0.0, 0.0, 31.48]], "symbols": ["W", "S", "S", "W", "S", "S", "W", "S", "S", "W", "S", "S", "W", "S", "S", "W", "S", "S", "W", "S", "S", "W", "S", "S", "W", "S", "S", "W", "S", "S", "W", "S", "S", "W", "S", "S", "W", "S", "S", "W", "S", "S", "W", "S", "S", "Mg", "Mg", "Mg", "Mg", "Mg", "Mg", "Mg", "Mg", "Mg", "Mg", "Mg", "Mg", "Mg", "Mg", "Mg", "Mg", "Mg", "Mg", "Mg", "Mg", "Mg", "Mg", "Mg", "Mg", "Mg", "Mg", "Mg", "Mg", "Mg", "Mg", "Mg", "Mg", "Mg", "Mg", "Mg", "Mg", "Mg", "Mg", "Mg", "Mg", "Mg", "Mg", "Mg", "Mg", "Mg", "Mg", "Mg", "Mg", "Mg", "Mg", "Mg", "Mg", "Mg", "Mg", "Mg", "Mg", "Mg", "Mg", "Mg", "Mg", "Mg", "Mg", "Mg", "Mg", "Mg", "Mg", "Mg", "Mg", "Mg", "Mg", "Mg", "Mg", "Mg", "Mg", "Mg", "Mg", "Mg", "Mg", "Mg", "Mg"], "positions_A": [[-23.77, 5.709, 22.965], [-23.766, 7.542, 24.524], [-23.758, 7.536, 21.373], [-25.346, 8.46, 22.96], [-25.35, 10.283, 24.531], [-25.348, 10.288, 21.376], [-26.922, 11.206, 22.961], [-26.938, 13.034, 24.529], [-26.932, 13.031, 21.377], [-20.595, 5.725, 22.964], [-20.598, 7.552, 24.532], [-20.601, 7.545, 21.378], [-22.179, 8.462, 22.962], [-22.182, 10.292, 24.531], [-22.183, 10.296, 21.38], [-23.768, 11.2, 22.964], [-23.765, 13.035, 24.526], [-23.757, 13.037, 21.377], [-17.432, 5.713, 22.94], [-17.423, 7.544, 24.506], [-17.433, 7.56, 21.375], [-19.023, 8.46, 22.959], [-19.006, 10.298, 24.512], [-19.034, 10.29, 21.377], [-20.606, 11.214, 22.964], [-20.593, 13.043, 24.524], [-20.622, 13.029, 21.366], [-14.258, 5.715, 22.946], [-14.257, 7.541, 24.511], [-14.266, 7.533, 21.355], [-15.836, 8.466, 22.945], [-15.849, 10.293, 24.511], [-15.842, 10.288, 21.36], [-17.424, 11.213, 22.936], [-17.429, 13.038, 24.505], [-17.425, 13.051, 21.353], [-11.078, 5.713, 22.952], [-11.087, 7.543, 24.517], [-11.072, 7.541, 21.365], [-12.667, 8.444, 22.943], [-12.671, 10.276, 24.508], [-12.652, 10.283, 21.378], [-14.259, 11.192, 22.948], [-14.258, 13.026, 24.507], [-14.251, 13.022, 21.375], [-0.005, -0.055, 18.79], [-2.334, 2.056, 18.807], [-4.742, 4.119, 18.874], [-7.943, -0.008, 18.88], [-7.131, 6.18, 18.864], [-10.345, 2.056, 18.807], [-12.672, 4.171, 18.792], [-15.058, 6.177, 18.876], [-1.98, 5.132, 17.906], [-4.381, 7.21, 17.965], [-5.154, 1.05, 17.936], [-9.88, 5.142, 17.966], [-7.53, 3.069, 17.938], [-12.285, 7.215, 17.909], [-13.094, 1.029, 17.912], [-15.432, 3.09, 17.909], [-16.244, 7.205, 16.096], [-1.189, 1.029, 16.096], [-3.566, 3.088, 16.096], [-8.32, 7.205, 16.096], [-5.943, 5.147, 16.096], [-9.112, 1.029, 16.096], [-11.49, 3.088, 16.096], [-13.867, 5.147, 16.096], [-0.792, 4.117, 15.184], [-3.17, 6.176, 15.184], [-3.962, 0.0, 15.184], [-8.716, 4.117, 15.184], [-6.339, 2.059, 15.184], [-11.093, 6.176, 15.184], [-11.886, 0.0, 15.184], [-14.263, 2.059, 15.184], [-15.055, 6.176, 13.335], [0.0, 0.0, 13.335], [-2.377, 2.059, 13.335], [-7.132, 6.176, 13.335], [-4.754, 4.117, 13.335], [-7.924, 0.0, 13.335], [-10.301, 2.059, 13.335], [-12.678, 4.117, 13.335], [-15.452, 3.088, 12.462], [-1.981, 5.147, 12.462], [-4.358, 7.205, 12.462], [-7.528, 3.088, 12.462], [-5.15, 1.029, 12.462], [-9.905, 5.147, 12.462], [-12.282, 7.205, 12.462], [-13.074, 1.029, 12.462], [-13.867, 5.147, 10.584], [-16.244, 7.205, 10.584], [-1.189, 1.029, 10.584], [-5.943, 5.147, 10.584], [-3.566, 3.088, 10.584], [-8.32, 7.205, 10.584], [-9.112, 1.029, 10.584], [-11.49, 3.088, 10.584], [-14.263, 2.059, 9.748], [-0.792, 4.117, 9.748], [-3.17, 6.176, 9.748], [-6.339, 2.059, 9.748], [-3.962, 0.0, 9.748], [-8.716, 4.117, 9.748], [-11.093, 6.176, 9.748], [-11.886, 0.0, 9.748], [-12.678, 4.117, 7.808], [-15.055, 6.176, 7.808], [0.0, 0.0, 7.808], [-4.754, 4.117, 7.808], [-2.377, 2.059, 7.808], [-7.132, 6.176, 7.808], [-7.924, 0.0, 7.808], [-10.301, 2.059, 7.808], [-13.074, 1.029, 7.035], [-15.452, 3.088, 7.035], [-1.981, 5.147, 7.035], [-5.15, 1.029, 7.035], [-4.358, 7.205, 7.035], [-7.528, 3.088, 7.035], [-9.905, 5.147, 7.035], [-12.282, 7.205, 7.035]]}}], "run_times": ["starting structure from the learned potential PET-MAD, 2 runs (109 to 125 atoms): 71 to 76 s each on 16 vCPUs (AMD EPYC).", "r²SCAN+rVV10 relaxation in our DFT code, 2 runs (109 to 125 atoms): 234 to 396 s each on 60 vCPUs (AMD EPYC).", "r²SCAN+rVV10 single point in our DFT code, 2 runs (109 to 125 atoms): 132 to 201 s each on 60 vCPUs (AMD EPYC).", "r²SCAN+rVV10 single points on the whole and its two parts in our DFT code, 2 runs (109 to 125 atoms): 168 to 229 s each on 60 vCPUs (AMD EPYC).", "single point in r²SCAN+rVV10, in our DFT code, 2 runs (64 to 80 atoms): 34 to 76 s each on 16 vCPUs (AMD EPYC, Intel Xeon)."]}